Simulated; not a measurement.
{"formula": "SrGe", "space_group": "Pnma", "property": "orbital make-up of the electronic states", "method": {"name": "r²SCAN, with Löwdin's projections of the states", "program": "our DFT code", "known_error": "In our tests on 61 crystals, our DFT code and VASP agreed within 0.05 eV on a centre and 1 point on a share nine times in ten, but another choice of orbitals often changes a share by 10 to 60% of itself, and typically moves a centre by 0.1 eV, or by 0.3 for an early metal's d and 0.7 for a metal's p."}, "notes": ["Our DFT code projects the states on free atoms' orbitals, made orthogonal by Löwdin's method, and our own script averages over energy, so counts and shares are approximate.", "A shell's centre is the mean energy of the middle 80% of its filled states, over all its element's atoms, and its marks are the means around their 10% and 90% points. Its count includes its share of the bonds, so a formally empty shell has one too.", "Energies are from the Fermi level, and states are counted down to −17 eV. A shell may have gaps between its marks, so its centre is a mean and needn't be a level. Weight in a distant band can pull a mark far out, and the centre too.", "Densities of states are of both spins, and are converged to about 5%, except beside narrow peaks and in dips. Those at the Fermi level are averaged over about 0.1 eV, so beside a steep edge they take in its tail.", "The rest of the states lies in shells that aren't named, such as most elements' outer s, or in no orbital, as between the atoms. Most metals' empty p shells aren't projected on, so their neighbours' counts and shares take in part of that weight.", "The empty d shell of Sr is projected on for the shares, and not for the counts.", "The d shell of Sr is wide enough to take in part of the neighbours' states, so its weight at the Fermi level can be too high."], "structure": {"cell": {"a": 8.951, "b": 4.164, "c": 6.148}, "sites": [["Sr", "4c", 0.1816, 0.25, 0.1134], ["Ge", "4c", 0.0368, 0.25, 0.6172]], "relaxed_in": "r²SCAN", "starting_structure": "a calculated one from the Alexandria database"}, "values": {"filled_shells": {"Ge 4s": {"electrons_per_atom": 1.6, "centre_eV": -8.48, "lower_mark_eV": -10.5, "upper_mark_eV": -5.3}, "Ge 4p": {"electrons_per_atom": 3.5, "centre_eV": -2.36, "lower_mark_eV": -5.5, "upper_mark_eV": -0.9}}, "states_at_the_fermi_level_per_eV_per_atom": 0.23, "mean_states_per_eV_per_atom_in_ranges_from_the_fermi_level": {"−1.5 to 0 eV": 0.35, "−0.3 to 0 eV": 0.19, "0 to 0.3 eV": 0.38, "0 to 1.5 eV": 0.58}, "shares_at_the_fermi_level_percent": {"Sr 4d": 56, "Ge 4p": 29, "Ge 4s": 5, "the rest": 10}, "states_at_the_fermi_level_per_eV_per_atom_of_its_element": {"Sr 4d": 0.26, "Ge 4s": 0.021, "Ge 4p": 0.14}}, "ground_state": {"method": "r²SCAN", "program": "our DFT code", "energy_above_hull_meV_per_atom": 15, "magnetic_order": "none"}, "notes_on_the_results": {"notes": ["Within 1.5 eV of the Fermi level the density of states, per eV and atom and averaged over about 0.1 eV, is highest (0.90) at +0.40 eV. Within 1.5 eV of the Fermi level it is lowest (0.17) at −0.30 eV.", "The remaining notes are on the crystal's structure and ground state.", "The crystal lies 15 meV per atom above another structure of this formula, a measured one (COD 2311053) in space group Cmcm."]}, "run_times": {"this_property": ["Our DFT code, r²SCAN single point with density of states, 2 runs (8 atoms, 216 k-points, 1,408-point k-mesh for the density of states): 22 to 26 s each on 16 vCPUs (AMD EPYC).", "Of these, the runs added for the analysis of the shells (methods run: r²SCAN) used 5.9 vCPU-minutes.", "Of these, the runs added for the analysis of the Fermi level (methods run: r²SCAN) used 6.9 vCPU-minutes.", "A calculation may also rest on runs that weren't added for it."]}}